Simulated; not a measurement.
{"formula": "TaCo2B2", "space_group": "P2_1/m", "property": "plasma frequency and Fermi velocity", "method": {"name": "r²SCAN", "program": "The DFT code and BoltzTraP2 26.3.1", "known_error": "In our tests on 28 metals, its plasma frequencies missed the measured ones by 13% in the median and were mostly too high, most of all in the magnets Fe and FeSn, at 1.7 and 2.6 times the measured."}, "notes": ["BoltzTraP2 interpolated the bands from 576 irreducible k-points. The sums over the Fermi surface are at 300 K, without spin–orbit coupling. The plasma frequency is Drude's, unscreened. All electrons are taken to have one mean free path λ, which isn't calculated. Correlations that make electrons heavier are left out.", "The remaining notes are on the crystal's structure and ground state.", "r²SCAN puts the magnetic metals Cr, Fe and Co too low in energy beside many of their compounds, so one that has been made can seem unstable, most of all where that element is among its competing phases."], "caution": "The crystal's structure or ground state is in some doubt; see the notes after the results.", "structure": {"cell": {"a": 3.626, "b": 3.245, "c": 8.177, "beta": 95.23}, "sites": [["Ta", "2e", 0.2055, 0.25, 0.2541], ["Co", "2e", 0.34, 0.25, 0.904], ["Co", "2e", 0.7499, 0.25, 0.4967], ["B", "2e", 0.2803, 0.25, 0.6521], ["B", "2e", 0.8575, 0.25, 0.9844]], "relaxed_in": "r²SCAN", "starting_structure": "a calculated one from the Alexandria database"}, "values": {"plasma_frequency_eV": 3.18, "rms_fermi_velocity_1e5_m_per_s": 2.88, "resistivity_times_mean_free_path_1e-16_ohm_m2": 15.3, "lowest_plasma_frequency_eV": 2.68, "highest_plasma_frequency_eV": 3.65, "resistivity_times_mean_free_path_along_best_axis_1e-16_ohm_m2": 13.7, "resistivity_times_mean_free_path_along_worst_axis_1e-16_ohm_m2": 17.7}, "ground_state": {"method": "r²SCAN", "program": "dft", "energy_above_hull_meV_per_atom": 70, "magnetic_order": "none"}, "notes_on_the_results": {"notes": ["The plasma frequency is 3.65 eV along b, 3.13 along [10−1] and 2.68 at 23° from the normal to the bc plane, with a root mean square of 3.18. On their own k-mesh, these sums have 0.45 states per eV and atom at the Fermi level.", "The resistivity times λ is 13.7 × 10⁻¹⁶ Ω m² along b, 15.0 at 2° from [10−1] and 17.7 at 25° from the normal to the bc plane, with a harmonic mean of 15.3.", "The remaining notes are on the crystal's structure and ground state.", "Another structure of this formula, one from OQMD in space group I4/mmm, lies 66 meV per atom below the crystal."]}, "run_times": {"this_property": ["r²SCAN single point with band energies, 3 runs (10 atoms, 486 k-points): from 13 s (bands at 576 k-points) to 17 s (bands at 320 k-points) on 16 vCPUs (Intel Xeon), summing to 46 s.", "BoltzTraP2, band interpolation and Boltzmann transport, 2 runs (10 atoms): 3 s (6 bands, 224 irreducible k-points) and 4 s (7 bands, 576 irreducible k-points) on 4 vCPUs (AMD EPYC).", "Together these used 13 vCPU-minutes."]}}